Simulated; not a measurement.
{"formula": "MgScZr2N4", "space_group": "Imma", "property": "vacancy", "of": {"defect": "Mg vacancy", "charge": 0}, "method": {"name": "r²SCAN supercell, relaxed in a fixed cell", "program": "dft", "known_error": "In 25 pure metals the vacancy's energy was 0.3 eV from the measured one on average and up to 1.1 eV off; no alloy or metallic compound was checked, and of magnetic compounds only two oxides, whose O vacancies were 0.3 and 0.9 eV too high."}, "notes": ["It is in a supercell of 96 atoms that repeats every 11.1 Å.", "In the compound the chemical potential of Mg is at most its element's, and wherever it is lower, the vacancy costs less by as much."], "values": {"formation_energy_with_its_atom_put_in_its_element_eV": 2.39, "the_same_with_no_atom_moved_eV": 3.37, "element_as": "hcp Mg (space group P6_3/mmc)", "change_of_net_moment_muB": 0.0}, "structure": {"cell": {"a": 6.386, "b": 6.409, "c": 9.051}, "sites": [["Mg", "4a", 0, 0, 0], ["Sc", "4c", 0.25, 0.25, 0.25], ["Zr", "4b", 0, 0, 0.5], ["Zr", "4d", 0.25, 0.25, 0.75], ["N", "8h", 0, -0.001, 0.2515], ["N", "8i", 0.2451, 0.25, 0.5014]], "relaxed_in": "r²SCAN", "starting_structure": "a calculated one from the Alexandria database"}, "ground_state": {"method": "r²SCAN", "program": "dft", "energy_above_hull_meV_per_atom": 17, "magnetic_order": "none"}, "notes_on_the_results": {"notes": ["Relaxing moves the nearest atoms: 6 N by 0.11 Å outwards.", "A learned potential (PET-OMat) gave DFT its first guess, and found no other low minimum by pushing the atoms around this vacancy."]}, "run_times": {"this_property": ["The learned potential PET-OMat, relaxations of a supercell with a vacancy (95 atoms, 1 defect position): 39 s on 16 vCPUs (Intel Xeon).", "r²SCAN relaxation in a fixed cell, 2 runs (20 k-points, 4 steps): 37 s (96 atoms) and 43 s (95 atoms) on 16 vCPUs (AMD EPYC).", "r²SCAN single point, 5 runs: from 25 s (95 atoms, 20 k-points) to 4.5 min (95 atoms, 135 k-points) on 16 vCPUs, summing to 8.4 min.", "r²SCAN single point (16 atoms, 120 k-points): 8 s on 4 vCPUs (AMD EPYC).", "Together these used 2.8 vCPU-hours.", "Its runs, timed or not, include those on the perfect crystal, but not any shared ones behind its element's energy."]}}